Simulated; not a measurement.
{"formula": "Tl4SeS2", "space_group": "Cmcm", "property": "electric field gradients and quadrupole couplings", "method": {"name": "r²SCAN+rVV10", "program": "dft", "known_error": "In our tests on 74 crystals, 83 quadrupole couplings of various elements lay typically 10% from the measured ones, and within 25% four times in five, though small ones can be far off."}, "notes": ["The gradients are for atoms at rest. Vzz is the tensor's principal value of largest size. A coupling is the size of eQVzz/h, for the isotope's tabulated quadrupole moment Q (Stone, IAEA, INDC(NDS)-0833, 2021). A site's number counts its element's sites in the structure's order.", "Spin–orbit coupling is left out, which can move the gradients at and beside Tl. In our tests it moved some heavy elements' by next to nothing, and Bi's in Bi₂Se₃ by over half.", "We haven't compared a gradient at Tl1, Tl2 and Tl3 with measurement, so the known error doesn't cover it."], "caution": "Some of these results are doubtful; see the notes after them.", "structure": {"cell": {"a": 4.288, "b": 14.472, "c": 13.226}, "sites": [["Tl", "4a", 0, 0, 0], ["Tl", "4c", 0, 0.4455, 0.25], ["Tl", "8f", 0, 0.2839, 0.6231], ["Se", "4c", 0, 0.0602, 0.25], ["S", "8f", 0, 0.3533, 0.0848]], "relaxed_in": "r²SCAN+rVV10", "starting_structure": "a calculated one from the Alexandria database"}, "values": {"sites": {"Tl1": {"Vzz_1e21_V_per_m2": 6.95, "asymmetry": 0.92}, "Tl2": {"Vzz_1e21_V_per_m2": -6.82, "asymmetry": 0.23}, "Tl3": {"Vzz_1e21_V_per_m2": 7.86, "asymmetry": 0.65}, "Se": {"Vzz_1e21_V_per_m2": -23.0, "asymmetry": 0.63}, "S": {"Vzz_1e21_V_per_m2": 11.7, "asymmetry": 0.07, "Vzz_axis": "towards a neighbouring Tl", "isotope": "33S", "quadrupole_coupling_size_MHz": 19.7, "highest_NQR_line_MHz": 9.85}}}, "ground_state": {"method": "r²SCAN+rVV10", "program": "dft", "energy_above_hull_meV_per_atom": 19, "magnetic_order": "none"}, "notes_on_the_results": {"notes": ["Among the atoms of S, Vzz lies along 2 different directions.", "By Löwdin's projections, S's p orbital along the axis of Vzz holds 1.35 electrons, and the two across it 1.61 each on average. These counts move charge from anions to cations, so they compare only between sites with like neighbours, and to about 0.03 electron. In our tests such counts followed large changes of a gradient, but not always those of about 10%.", "At Tl1, Tl2, Tl3 and Se, a coarser mesh of k-points may change the gradient by up to a quarter, or by 0.04 × 10²¹ V/m² where it is small.", "Where the asymmetry is near 1, Vzz's sign and axis say little.", "The remaining notes are on the crystal's structure and ground state.", "The ground state's bands, in r²SCAN+rVV10, touch or overlap only slightly, and that functional can close a real gap."]}, "run_times": {"this_property": ["r²SCAN+rVV10 single point with electric field gradients, 2 runs (14 atoms): 15 s (240 k-points) and 32 s (450 k-points) on 16 vCPUs (Intel Xeon).", "r²SCAN+rVV10 single point (14 atoms, 240 k-points): 22 s on 16 vCPUs (Intel Xeon).", "Together these used 18 vCPU-minutes."]}}